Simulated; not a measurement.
{"formula": "Li2Au5Cd", "space_group": "I4/mmm", "property": "orbital make-up of the electronic states", "method": {"name": "r²SCAN, with Löwdin's projections of the states", "program": "our DFT code", "known_error": "In our tests on 61 crystals, our DFT code and VASP agreed within 0.05 eV on a centre and 1 point on a share nine times in ten, but another choice of orbitals often changes a share by 10 to 60% of itself, and typically moves a centre by 0.1 eV, or by 0.3 for an early metal's d and 0.7 for a metal's p."}, "notes": ["Our DFT code projects the states on free atoms' orbitals, made orthogonal by Löwdin's method, and our own script averages over energy, so counts and shares are approximate.", "A shell's centre is the mean energy of the middle 80% of its filled states, over all its element's atoms, and its marks are the means around their 10% and 90% points. Its count includes its share of the bonds, so a formally empty shell has one too.", "In our tests against measurement (in arXiv:1505.05245 and arXiv:2007.11150), r²SCAN put the d states of Zn and Cd 1.6 to 3.2 eV too high.", "Energies are from the Fermi level, and states are counted down to −12 eV, or −17 for Cd 4d. A shell may have gaps between its marks, so its centre is a mean and needn't be a level. Weight in a distant band can pull a mark far out, and the centre too.", "Densities of states are of both spins, and are converged to about 5%, except beside narrow peaks and in dips. Those at the Fermi level are averaged over about 0.1 eV, so beside a steep edge they take in its tail.", "These states are calculated without spin–orbit coupling, which would split Au 5d."], "caution": "Some of these results are doubtful; see the notes after them.", "values": {"filled_shells": {"Au 5d": {"electrons_per_atom": 9.8, "centre_eV": -4.55, "lower_mark_eV": -6.1, "upper_mark_eV": -2.9}, "Cd 4d": {"electrons_per_atom": 10.0, "centre_eV": -9.43, "lower_mark_eV": -9.6, "upper_mark_eV": -8.8}}, "states_at_the_fermi_level_per_eV_per_atom": 0.29, "mean_states_per_eV_per_atom_in_ranges_from_the_fermi_level": {"−1.5 to 0 eV": 0.26, "−0.3 to 0 eV": 0.3, "0 to 0.3 eV": 0.31, "0 to 1.5 eV": 0.26}, "shares_at_the_fermi_level_percent": {"Au 5d": 21, "the rest": 78}, "states_at_the_fermi_level_per_eV_per_atom_of_its_element": {"Au 5d": 0.099, "Cd 4d": 0.009}}, "structure": {"cell": {"a": 5.756, "c": 8.073}, "sites": [["Li", "4c", 0, 0.5, 0], ["Au", "2a", 0, 0, 0], ["Au", "8f", 0.25, 0.25, 0.25], ["Cd", "2b", 0, 0, 0.5]], "relaxed_in": "r²SCAN", "starting_structure": "a calculated one from the Alexandria database"}, "ground_state": {"method": "r²SCAN", "program": "our DFT code", "energy_above_hull_meV_per_atom": 16, "magnetic_order": "none"}, "notes_on_the_results": {"notes": ["Within 1.5 eV of the Fermi level the density of states, per eV and atom and averaged over about 0.1 eV, is highest (0.32) at +0.20 eV. Within 1.5 eV of the Fermi level it is lowest (0.17) at −0.80 eV.", "The rest of the states lies in shells that aren't named, such as most elements' outer s, or in no orbital, as between the atoms. At the Fermi level it is so large that the named shells are a poor description. Most metals' empty p shells aren't projected on, so their neighbours' counts and shares take in part of that weight."]}, "run_times": {"this_property": ["Our DFT code, r²SCAN single point with density of states (8 atoms, 9×9×9 k-mesh, 16×16×16 k-mesh for the density of states): 23 s on 16 vCPUs (Intel Xeon)."]}}